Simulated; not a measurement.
{"material": "amorphous C₈₁H₁₉ at 2.819 g/cm³", "family": "covalent amorphous films", "design": {"base": "C", "second": "H", "second_percent": 19, "third": null, "third_percent": 0, "fourth": null, "fourth_percent": 0, "packing": 92}, "nominal_atomic_percent": {"C": 81.0, "H": 19.0}, "method": "One cell of this glass, which learned potentials quenched from the melt and DFT then relaxed. One cell's values scatter about the glass's. Springs hindered gas molecules from forming while it was hot, and where there is Si they also hinder any O from bonding to C or H. The density is an input. So fast a quench leaves far more dangling bonds than a real film has, and the composition may really crystallise or unmix. VASP then calculated the cells in r²SCAN+rVV10 at one k-point, without spin. A cell counts as relaxed if no force is over 0.15 eV/Å. A learned potential proposes how the ions follow a strain or a field, and directions in which it slides are pinned. That can leave one cell's modulus a fifth too high. The moduli are Voigt's averages, an upper bound. Neighbours are counted within 0.4 Å of the sum of their covalent radii but not across four-membered rings, and their means are over the atoms other than hydrogen. The mean bond length averages each kind of bond's median, and leaves out bonds to hydrogen. The formation energy is from the elements' crystals and molecules, whose runs had their own cutoff and k-meshes, with no correction. The electrons' responses are plain r²SCAN's. The spectrum is of independent electrons on a finer mesh, with the empty bands raised by HSE06's shift. The index is at 633 nm, from ε∞ in a finite field, with that spectrum's dispersion. A defect's absorption can pull a cell's index below √ε∞.", "check_against_measurements": {"summary": "Against measurements on deposited films, at their measured densities, this method's mean error, and its root-mean-square error in a change, were: Young's modulus 15% high and 31% (9 cases, and 4 with no value); index 31% high and 76% (10 cases, and 7 with no value); dielectric constant κ 4% low and 23% (13 cases, and 1 with no value). Over amorphous materials of all sorts, they were 1% high and 2% for 50 bond lengths, and 1% high and 13% for 53 coordination numbers. The index did no better than predicting no change. No formation energy or thermal conductivity was compared.", "properties": {"Young's modulus": {"bar": "missed, with an error in a change of 31%, against a bar of 22% and 143% for predicting no change", "least_change_taken_as_resolved": "37%"}, "dielectric constant κ": {"bar": "missed, with an error in a change of 23%, against a bar of 15% and 40% for predicting no change", "least_change_taken_as_resolved": "27%"}, "mean bond length": {"bar": "missed, with an error in a change of 2.7% among films, against a bar of 2% and 22% for predicting no change", "least_change_taken_as_resolved": "4%"}, "mean coordination number": {"bar": "missed, with an error in a change of 13% (15% among films), against a bar of 10% and 69% for predicting no change", "least_change_taken_as_resolved": "17%"}}, "failed": {"refractive index": "an error in a change of 76%, against a bar of 3.5% and 18% for predicting no change"}}, "atoms_in_the_cell": {"C": 94, "H": 22}, "density_g_per_cm3": 2.819, "youngs_modulus_gpa": 543.931, "mean_coordination": 3.553, "mean_bond_length_angstrom": 1.494, "formation_energy_ev_per_atom": 0.456, "pressure_gpa": 22.36, "bulk_modulus_gpa": 325.277, "shear_modulus_gpa": 222.686, "hse06_gap_between_levels_at_gamma_ev": 0.467, "failures": ["It gave no response to a field. Its gap in r²SCAN is under 0.25 eV, which is too narrow for a finite field."], "structure_from_the_learned_potential": {"cubic_cell_side_angstrom": 8.786, "positions_angstrom": {"C": [[5.684, 4.143, 1.58], [2.95, 0.783, 1.706], [1.124, 3.93, 6.464], [0.027, 2.327, 0.981], [2.675, 4.467, 4.159], [4.657, 3.503, 2.436], [0.852, 1.664, 5.702], [5.558, 1.831, 0.731], [1.285, 5.896, 2.515], [6.65, 8.693, 4.784], [5.92, 1.646, 2.172], [7.095, 4.512, 3.369], [2.376, 2.03, 3.634], [3.544, 8.634, 3.794], [7.452, 6.879, 7.839], [3.165, 0.995, 0.292], [6.364, 3.519, 6.887], [6.702, 4.515, 4.648], [6.86, 3.83, 8.095], [2.801, 4.278, 1.285], [0.864, 2.463, 8.55], [8.078, 8.745, 0.804], [4.093, 2.216, 0.406], [4.167, 7.436, 4.486], [3.67, 3.938, 5.228], [5.092, 6.469, 7.192], [7.445, 2.163, 5.012], [8.099, 1.262, 1.421], [0.29, 6.207, 6.364], [1.216, 6.36, 3.86], [6.455, 5.293, 2.266], [6.01, 1.372, 6.643], [5.523, 7.736, 5.238], [5.184, 2.1, 4.458], [7.937, 3.498, 2.886], [2.798, 2.0, 2.355], [7.935, 2.226, 3.578], [2.54, 0.799, 4.38], [7.206, 3.563, 5.642], [0.574, 3.556, 7.759], [3.223, 8.436, 2.367], [4.112, 7.38, 0.433], [4.02, 5.884, 6.384], [6.135, 3.38, 0.519], [3.604, 4.628, 6.49], [6.625, 8.153, 0.917], [7.896, 8.57, 5.831], [7.261, 1.249, 2.636], [6.676, 6.77, 0.294], [6.09, 0.086, 7.398], [7.184, 8.646, 3.299], [6.213, 1.312, 5.144], [2.097, 5.701, 4.843], [3.249, 6.697, 5.448], [2.753, 4.7, 0.013], [8.647, 8.249, 3.234], [1.499, 8.338, 6.366], [1.278, 2.997, 5.518], [3.87, 8.49, 7.04], [1.124, 0.056, 7.803], [0.275, 7.576, 5.67], [7.465, 8.277, 7.26], [1.764, 3.276, 4.176], [1.005, 6.894, 1.389], [1.8, 0.654, 5.487], [5.668, 0.346, 0.041], [0.373, 8.166, 1.774], [2.575, 5.093, 2.516], [3.478, 4.017, 7.761], [8.24, 5.875, 7.441], [4.5, 2.856, 5.391], [3.576, 7.249, 1.658], [8.364, 4.733, 0.824], [5.123, 2.617, 6.788], [7.405, 5.792, 1.291], [0.094, 5.835, 1.561], [8.378, 1.244, 5.711], [4.589, 6.326, 3.511], [3.619, 6.105, 2.476], [0.415, 7.323, 4.224], [6.211, 7.936, 2.377], [1.883, 1.36, 8.177], [4.072, 8.69, 8.55], [1.215, 5.306, 5.985], [3.502, 3.042, 1.562], [5.219, 2.337, 3.091], [5.184, 7.899, 6.7], [5.107, 6.412, 8.691], [4.183, 2.9, 7.91], [5.947, 6.548, 2.933], [8.447, 0.194, 8.139], [2.732, 7.57, 6.6], [8.259, 4.515, 8.166], [8.411, 3.527, 1.624]], "H": [[1.146, 0.128, 1.724], [2.354, 1.741, 7.28], [0.914, 3.561, 3.545], [8.171, 3.932, 5.928], [1.717, 6.906, 0.596], [0.363, 0.366, 3.589], [5.976, 5.924, 6.871], [5.305, 8.518, 2.48], [5.997, 5.204, 5.052], [8.22, 1.244, 7.961], [4.896, 5.427, 0.292], [2.256, 5.601, 8.507], [2.512, 6.889, 7.418], [4.339, 4.188, 3.174], [4.667, 5.458, 4.148], [6.036, 6.786, 5.232], [0.174, 1.868, 3.568], [3.766, 0.661, 6.542], [1.515, 8.068, 8.434], [6.959, 1.755, 7.026], [4.382, 0.549, 3.732], [6.654, 6.553, 3.754]]}}, "structure_relaxed_by_dft": {"cubic_cell_side_angstrom": 8.786, "positions_angstrom": {"C": [[5.672, 4.156, 1.578], [2.959, 0.785, 1.712], [1.133, 3.93, 6.462], [0.034, 2.329, 0.977], [2.676, 4.487, 4.14], [4.66, 3.492, 2.446], [0.863, 1.661, 5.723], [5.561, 1.844, 0.729], [1.292, 5.918, 2.511], [6.66, 8.691, 4.784], [5.917, 1.645, 2.182], [7.115, 4.512, 3.375], [2.352, 2.033, 3.626], [3.52, 8.628, 3.789], [7.452, 6.875, 7.839], [3.164, 0.997, 0.294], [6.354, 3.532, 6.894], [6.689, 4.512, 4.646], [6.861, 3.829, 8.098], [2.791, 4.282, 1.28], [0.866, 2.461, 8.543], [8.067, 8.748, 0.804], [4.088, 2.217, 0.411], [4.165, 7.447, 4.481], [3.672, 3.942, 5.225], [5.103, 6.482, 7.197], [7.456, 2.172, 5.025], [8.099, 1.27, 1.421], [0.287, 6.199, 6.354], [1.239, 6.393, 3.857], [6.463, 5.292, 2.273], [6.022, 1.376, 6.653], [5.513, 7.741, 5.239], [5.171, 2.08, 4.469], [7.974, 3.512, 2.908], [2.782, 2.013, 2.356], [7.944, 2.228, 3.59], [2.513, 0.782, 4.373], [7.189, 3.578, 5.648], [0.569, 3.551, 7.75], [3.205, 8.429, 2.348], [4.119, 7.365, 0.433], [4.036, 5.885, 6.384], [6.141, 3.384, 0.525], [3.606, 4.633, 6.492], [6.62, 8.151, 0.92], [7.898, 8.567, 5.827], [7.262, 1.261, 2.647], [6.673, 6.764, 0.293], [6.09, 0.085, 7.4], [7.195, 8.651, 3.301], [6.222, 1.31, 5.154], [2.105, 5.719, 4.842], [3.256, 6.691, 5.442], [2.725, 4.688, 0.001], [8.66, 8.263, 3.229], [1.494, 8.326, 6.376], [1.276, 3.003, 5.513], [3.866, 8.492, 7.053], [1.122, 0.056, 7.803], [0.284, 7.578, 5.671], [7.466, 8.275, 7.261], [1.761, 3.287, 4.178], [1.013, 6.899, 1.376], [1.803, 0.649, 5.496], [5.663, 0.349, 0.042], [0.372, 8.174, 1.76], [2.573, 5.1, 2.514], [3.485, 4.011, 7.76], [8.244, 5.873, 7.443], [4.483, 2.849, 5.404], [3.56, 7.242, 1.644], [8.372, 4.73, 0.826], [5.125, 2.622, 6.796], [7.413, 5.792, 1.3], [0.098, 5.841, 1.565], [8.393, 1.247, 5.725], [4.593, 6.337, 3.509], [3.669, 6.075, 2.449], [0.433, 7.346, 4.223], [6.222, 7.931, 2.382], [1.89, 1.36, 8.179], [4.085, 8.69, 8.564], [1.222, 5.307, 5.987], [3.5, 3.053, 1.567], [5.214, 2.327, 3.108], [5.182, 7.906, 6.705], [5.123, 6.395, 8.688], [4.172, 2.888, 7.908], [5.964, 6.547, 2.948], [8.439, 0.199, 8.138], [2.735, 7.555, 6.608], [8.26, 4.514, 8.162], [8.428, 3.533, 1.635]], "H": [[1.141, 0.139, 1.689], [2.368, 1.749, 7.285], [0.911, 3.587, 3.536], [8.153, 3.957, 5.928], [1.7, 6.878, 0.559], [0.375, 0.379, 3.58], [5.989, 5.936, 6.864], [5.319, 8.515, 2.501], [5.936, 5.174, 5.013], [8.211, 1.248, 7.958], [4.9, 5.403, 0.267], [2.185, 5.56, 8.47], [2.514, 6.869, 7.423], [4.353, 4.174, 3.193], [4.666, 5.473, 4.147], [6.013, 6.783, 5.241], [0.183, 1.869, 3.567], [3.75, 0.668, 6.559], [1.513, 8.081, 8.45], [6.965, 1.752, 7.037], [4.356, 0.542, 3.704], [6.656, 6.549, 3.778]]}}, "run_times": ["melt and quenches on learned NEPs in LAMMPS, and an anneal on PET-MAD-S 1.6, 6 runs (115 to 116 atoms): 7,955 to 9,206 s each on 4 vCPUs (AMD EPYC).", "r²SCAN+rVV10 relaxation in VASP, 6 runs (115 to 116 atoms): 305 to 1,058 s each on 16 vCPUs (AMD EPYC, Intel Xeon).", "a step, with no result, 4 runs: 44 to 72 s each on 16 vCPUs (AMD EPYC, Intel Xeon).", "r²SCAN+rVV10 elastic constants in VASP, 6 runs (115 to 116 atoms): 453 to 1,225 s each on 16 vCPUs (AMD EPYC, Intel Xeon).", "HSE06 levels in VASP, 4 runs (115 to 116 atoms): 72 to 465 s each on 16 vCPUs (AMD EPYC).", "r²SCAN optical spectrum in VASP, 4 runs (115 to 116 atoms): 251 to 660 s each on 16 vCPUs (AMD EPYC, Intel Xeon)."]}